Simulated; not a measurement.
{"formula": "RbTiBr3", "space_group": "P-1", "property": "surface energy and band edges", "of": {"face": "(0 1 1)", "termination": "RbBr, with 2 Br at 1.05 Å beneath it as cut"}, "method": {"name": "r²SCAN+U+rVV10 (U = 1.4 eV on Ti) on a slab, with HSE06 for the band edges that are marked so", "program": "dft", "known_error": "Magnets with a gap are untested, and on ten faces of other crystals ionisation energies were on average 0.8 eV too low in r²SCAN and 0.4 eV off in HSE06, and up to 1.7 and 1.1 too low. No slab in those tests had a U."}, "notes": ["The slab was started in the crystal's magnetic order, and no other was tried at the face.", "The moments are sizes, for each element's outermost atoms, however deep those lie. Each is within a sphere whose radius is about 0.4 of its atom's shortest bond, so a change in that bond at the face changes the value by that alone.", "The cut breaks 16.6 Rb–Br (3.50 to 4.27 Å) bonds per nm², for the two new faces together.", "In the slab's middle, the orbitals that have a U started from the crystal's own filling. Near its faces they went on from a thinner slab's, which had started from that too. The free atoms were slightly shaken. The outer ions' other fillings weren't searched, and one may lie lower.", "The slab is bare and stoichiometric. A learned potential (PET-OMat) chose its cut and starting positions, from which r²SCAN+U+rVV10 relaxed it, with its middle held. A reconstruction may have been missed.", "The remaining notes are on the crystal's structure and ground state.", "In our tests on five chlorides and bromides, the gap in r²SCAN with a U was up to 1.5 eV too narrow.", "r²SCAN+U+rVV10 can choose the wrong magnetic order, or give one to a crystal that really has none.", "With a U, an order of the d orbitals can distort a crystal far more than it really does."], "caution": "Some of these results are doubtful; see the notes after them.", "values": {"surface_energy_J_per_m2": 0.17, "ionisation_energy_eV": 4.17, "electron_affinity_eV": 2.01, "ionisation_energy_hse06_eV": 4.24, "electron_affinity_hse06_eV": 1.6, "gap_at_face_eV": 2.16, "tensile_surface_stress_averaged_over_directions_N_per_m": 0.1, "outer_atoms_move_out_from_slab_middle_A": {"Br": 0.03, "Rb": -0.36}, "moment_within_spheres_of_topmost_atoms_μB": {"Ti": 1.57}, "their_moment_within_spheres_in_the_crystal_μB": {"Ti": 1.57}}, "structure": {"cell": {"a": 6.451, "b": 7.447, "c": 7.452, "alpha": 60.03, "beta": 84.05, "gamma": 85.25}, "sites": [["Rb", "2i", 0.2453, 0.3397, 0.3326], ["Ti", "1a", 0, 0, 0], ["Ti", "1d", 0.5, 0, 0], ["Br", "2i", 0.222, 0.8349, 0.3359], ["Br", "2i", 0.237, 0.3357, 0.8322], ["Br", "2i", 0.2905, 0.8312, 0.8318]], "relaxed_in": "r²SCAN+U+rVV10 (U = 1.4 eV on Ti)", "starting_structure": "a calculated one from the Materials Project", "slab": {"atoms": 60, "thickness_A": 19.2, "surface_cell": {"a": 6.45, "b": 14.9, "gamma": 91.2}}}, "ground_state": {"method": "r²SCAN+U+rVV10", "program": "dft", "energy_above_hull_meV_per_atom": 0, "magnetic_order": "antiferromagnetic"}, "notes_on_the_results": {"notes": ["In HSE06 the crystal and the slab may have their open shells in different states, so its band edges are less sure.", "The remaining notes are on the crystal's structure and ground state.", "The crystal's relaxation began in space group P6_3/mmc with 10 atoms in the primitive cell, and didn't keep that symmetry."]}, "run_times": {"this_property": ["The learned potential PET-OMat, first guess at the structure, which DFT may not use (20 atoms): 8 s on 4 vCPUs (AMD EPYC).", "The learned potential PET-OMat, screening and relaxations of candidate slabs, 3 runs (at most 96 atoms): from 57 s (1 face) to 7.4 min (13 faces) on 16 vCPUs (AMD EPYC), summing to 11 min.", "r²SCAN+U+rVV10 relaxation in a fixed cell, 9 runs (spin-polarised): from 51 s (20 atoms, 32 k-points, 6 steps) to 4.7 min (60 atoms, 6 k-points, cell with vacuum, 4 steps) on 16 vCPUs (AMD EPYC), summing to 24 min.", "r²SCAN+U+rVV10 single point, 12 runs (spin-polarised): from 20 s (20 atoms, 24 k-points) to 97 s (60 atoms, 8 k-points, cell with vacuum) on 16 vCPUs (AMD EPYC), summing to 8.9 min.", "r²SCAN+U+rVV10 single point with band energies, 4 runs (spin-polarised): from 20 s (20 atoms, 18 k-points, bands at 1 k-point) to 4.8 min (60 atoms, 8 k-points, bands at 17 k-points, cell with vacuum) on 16 vCPUs (AMD EPYC), summing to 11 min.", "HSE06 single point with band energies, 2 runs (20 atoms, 18 k-points, bands at 5 k-points, spin-polarised): 69 s to 1.8 min each on 32 vCPUs (AMD EPYC).", "PBEsol+U single point, 2 runs (20 atoms, 4 k-points, spin-polarised): 18 to 21 s each on 4 vCPUs (AMD EPYC).", "PBEsol+U search for the lowest filling of the orbitals (20 atoms, 4 k-points, spin-polarised, light settings): 48 s on 4 vCPUs (AMD EPYC).", "HSE06 single point, 3 runs (spin-polarised, cell with vacuum): from 16 min (20 atoms, 4 k-points) to 26 min (40 atoms, 2 k-points) on 16 vCPUs (AMD EPYC), summing to 65 min.", "Together these used 34 vCPU-hours.", "These runs were for 3 cuts of its faces together."]}}